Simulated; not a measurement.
{"formula": "C12H8Cl5NO", "space_group": "P-1", "property": "relaxed structure and formation energy", "method": {"name": "r²SCAN+rVV10", "program": "dft", "known_error": "On molecular and organic crystals with hydrogen in our tests, none with a Hubbard U, it put 14 formation energies 0.1 eV per atom below their measured enthalpies, and made volumes 5% too small, on average. Its competing phases and elements may have used any of our builds. Put on one zero, their energies agreed within 0.13 meV per atom in nine of ten, but about one magnetic run in fifty ended in another state."}, "notes": ["A learned potential took the relaxation's first steps, and DFT finished it. No distortion of lower symmetry was looked for, except any that an order of spins or orbitals brings, so the crystal may be unstable against one.", "The hull is built from a list of measured and predicted phases of these elements, in the same method. Most of those were relaxed by a learned potential and then loosely by DFT, which in a few left the potential's cell as it was.", "The formation energy leaves out zero-point energy, which matters with so much hydrogen.", "The cohesive energy is relative to free atoms, and not to free molecules.", "An organic compound can lie far above the hull and still keep, since its bonds change only over high barriers.", "The groups are judged by their atoms' distances, and leave out bonds to metals.", "A label such as C1 counts that element's sites, in the structure's order.", "The formation energy is relative to graphite, H₂ molecules, O₂ molecules, N₂ molecules and Cl₂ molecules.", "Our list of phases has no other structure of this formula, so none was compared.", "In a crystal of molecules, the gap in r²SCAN+rVV10 was typically 35 to 45% narrower than by G₀W₀ in our tests."], "structure": {"cell": {"a": 6.791, "b": 9.251, "c": 11.612, "alpha": 99.45, "beta": 104.98, "gamma": 105.15}, "sites": [["C", "2i", 0.0611, 0.324, 0.0483], ["C", "2i", 0.0898, 0.9019, 0.164], ["C", "2i", 0.1139, 0.1286, 0.9193], ["C", "2i", 0.1429, 0.7003, 0.0297], ["C", "2i", 0.2133, 0.4165, 0.4773], ["C", "2i", 0.2199, 0.8168, 0.1379], ["C", "2i", 0.2597, 0.0394, 0.8959], ["C", "2i", 0.2598, 0.3747, 0.5891], ["C", "2i", 0.2588, 0.5731, 0.4778], ["C", "2i", 0.3511, 0.4888, 0.6997], ["C", "2i", 0.3519, 0.6861, 0.5886], ["C", "2i", 0.402, 0.6471, 0.7025], ["H", "2i", 0.1289, 0.4129, 0.134], ["H", "2i", 0.1451, 0.9917, 0.2485], ["H", "2i", 0.2066, 0.9239, 0.911], ["H", "2i", 0.2385, 0.6306, 0.0052], ["H", "2i", 0.2596, 0.0237, 0.8007], ["H", "2i", 0.3794, 0.8406, 0.2014], ["H", "2i", 0.3919, 0.2565, 0.1249], ["H", "2i", 0.4234, 0.0972, 0.9573], ["O", "2i", 0.4859, 0.7584, 0.8049], ["N", "2i", 0.1857, 0.24, 0.0242], ["Cl", "2i", 0.0977, 0.2773, 0.3408], ["Cl", "2i", 0.2012, 0.6273, 0.3417], ["Cl", "2i", 0.2005, 0.183, 0.59], ["Cl", "2i", 0.3936, 0.4374, 0.8378], ["Cl", "2i", 0.4089, 0.8783, 0.5895]], "relaxed_in": "r²SCAN+rVV10", "before_relaxation": {"source": "a measured one from the Crystallography Open Database", "space_group": "P-1", "cell": {"a": 6.849, "b": 9.276, "c": 11.668, "alpha": 99.87, "beta": 104.61, "gamma": 105.06}, "sites": [["C", "2i", 0.0563, 0.3207, 0.0499], ["C", "2i", 0.0856, 0.8983, 0.1652], ["C", "2i", 0.1134, 0.1302, 0.9189], ["C", "2i", 0.1427, 0.7003, 0.0285], ["C", "2i", 0.2162, 0.417, 0.4811], ["C", "2i", 0.2162, 0.814, 0.1382], ["C", "2i", 0.2609, 0.0419, 0.8954], ["C", "2i", 0.2613, 0.3762, 0.5923], ["C", "2i", 0.2617, 0.5727, 0.481], ["C", "2i", 0.3543, 0.4896, 0.7015], ["C", "2i", 0.3536, 0.6859, 0.5915], ["C", "2i", 0.4042, 0.6473, 0.7042], ["H", "2i", 0.1228, 0.4072, 0.136], ["H", "2i", 0.1351, 0.9869, 0.2496], ["H", "2i", 0.21, 0.9285, 0.9083], ["H", "2i", 0.2415, 0.6331, 0.0051], ["H", "2i", 0.262, 0.0256, 0.8022], ["H", "2i", 0.3729, 0.8356, 0.2012], ["H", "2i", 0.3873, 0.2539, 0.1237], ["H", "2i", 0.4243, 0.101, 0.9545], ["O", "2i", 0.489, 0.7591, 0.806], ["N", "2i", 0.1814, 0.2385, 0.0249], ["Cl", "2i", 0.1007, 0.2773, 0.3461], ["Cl", "2i", 0.2021, 0.6259, 0.3461], ["Cl", "2i", 0.204, 0.1846, 0.5931], ["Cl", "2i", 0.3977, 0.4396, 0.839], ["Cl", "2i", 0.4114, 0.8775, 0.5915]]}}, "values": {"formation_energy_eV_per_atom": -0.157, "energy_above_hull_meV_per_atom": 266, "cohesive_energy_eV_per_atom": 4.8, "band_gap_eV": 3.31, "gap_is_direct": false, "least_direct_gap_eV": 3.41, "density_g_per_cm3": 1.81, "volume_Å3_per_atom": 12.2, "magnetic_order": "none", "covalent_groups_of_non_metals_per_formula_unit": {"C6H7N": 1, "C6HCl5O": 1}, "dimensions_of_bonding": 0, "is_polar": false, "nearest_neighbours_Å": {"H–O": 1.06, "C–H": 1.08, "C–O": 1.32, "C–N": 1.34, "C–C": 1.38, "C–Cl": 1.71}, "neighbours": {"C1": "1 H at 1.08 Å, 1 N at 1.34 Å and 1 C at 1.38 Å (N–C–C 123°)", "C2, C4 and C6": "1 H at 1.08 Å and 2 C at 1.38 to 1.39 Å (C–C–C 118 to 120°)", "C3": "1 N at 1.34 Å and 2 C at 1.39 and 1.49 Å", "C5, C8, C9, C10 and C11": "2 C at 1.39 to 1.41 Å (119 to 122° apart) and 1 Cl at 1.71 to 1.72 Å", "C7": "3 H at 1.09 Å and 1 C at 1.49 Å", "C12": "1 O at 1.32 Å and 2 C at 1.41 Å", "H1, H2, H3, H4, H5, H6 and H8": "1 C at 1.08 to 1.09 Å", "H7": "1 O at 1.06 Å, facing 1 N at 1.53 Å (O–H···N 167°)", "O": "1 H at 1.06 Å and 1 C at 1.32 Å", "N": "2 C at 1.34 Å (120° apart)", "Cl1, Cl2, Cl3, Cl4 and Cl5": "1 C at 1.71 to 1.72 Å"}, "lowest_mixture_of_other_formulas": [{"formula": "NH4(HCl)3Cl", "space_group": "R3c", "share_of_atoms": 0.444, "formation_energy_eV_per_atom": -0.674, "structure_is_by_analogy": true}, {"formula": "C", "share_of_atoms": 0.426}, {"formula": "HCl", "space_group": "Cmc2_1", "share_of_atoms": 0.074, "formation_energy_eV_per_atom": -0.632, "structure_is_from": "the Materials Project"}, {"formula": "CO2", "space_group": "Pa-3", "share_of_atoms": 0.056, "formation_energy_eV_per_atom": -1.384, "structure_is_from": "the Materials Project"}], "energy_above_that_mixture_meV_per_atom": 266}, "measured": ["Measured at 30 K: a = 6.849 Å, b = 9.276 Å, c = 11.668 Å, α = 99.87°, β = 104.61° and γ = 105.06° (Steiner et al., Chemical Communications, 2000; COD 7110891). The relaxed volume is 1.7% smaller. In the measured cell, the relaxed fractional coordinates put every atom within 0.08 Å of its measured place."], "notes_on_the_results": {"notes": ["The strongest bonds, judged by their lengths, form separate C₆H₇N and C₆HOCl₅ groups, and the shortest contact between those is H–N at 1.53 Å. Between atoms other than H it is O–N at 2.57 Å.", "No moments survive from a start with parallel spins.", "The band gap is indirect, from the zone-boundary point k = (0, 0.5, −0.5) to the zone-boundary point k = (0.5, −0.5, 0). The least direct gap lies at Γ. Here k is in the reciprocal axes of the conventional cell."]}, "run_times": {"relaxation_and_ground_state": ["The learned potential PET-MAD, first guess at the structure, which DFT may not use (54 atoms): 46 s on 4 vCPUs (AMD EPYC).", "r²SCAN+rVV10 single point (54 atoms, 18 k-points, spin-polarised): 11 s on 16 vCPUs (AMD EPYC).", "r²SCAN+rVV10 relaxation, 3 runs (54 atoms): from 9 s (18 k-points, 2 steps) to 71 s (18 k-points, 15 steps) on 16 vCPUs, summing to 2.4 min.", "r²SCAN+rVV10 single point with band energies, 2 runs (54 atoms, 18 k-points): 35 s (bands at 45 k-points) and 37 s (bands at 95 k-points) on 16 vCPUs (Intel Xeon).", "Together these used 64 vCPU-minutes."]}}